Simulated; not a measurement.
{"formula": "K2Pa(PO4)2", "space_group": "P-3", "property": "band gap", "method": {"name": "HSE06, without phonons or spin–orbit coupling", "program": "dft", "known_error": "We have no test on such magnets, and in our tests on four magnetic dioxides of actinides HSE06 missed the measured gap by 0.3 eV on average."}, "notes": ["Spin–orbit coupling, which is left out, splits a partly filled f shell, and may change this gap markedly.", "The remaining notes are on the crystal's structure and ground state.", "Few compounds of Pa have been made, so a missing competing phase is likelier than usual.", "A partly filled 5f shell has several states in r²SCAN, and a calculation can end in one that is up to 0.1 eV per atom above the lowest, with another gap and another ranking of the magnetic orders.", "r²SCAN puts the filled 5f levels of protactinium too high and the empty ones too low, so the real gap may be much wider than r²SCAN's, as it was by 1.5 to 2 eV in our tests of three dioxides.", "r²SCAN can choose the wrong magnetic order, or give one to a crystal that really has none."], "caution": "The crystal's structure or ground state is in some doubt; see the notes after the results.", "values": {"band_gap_eV": 3.35, "gap_type": "direct", "valence_top_at": "Γ", "conduction_bottom_at": "Γ", "least_direct_gap_eV": 3.35, "band_gap_with_spin_orbit_eV": null, "sizes_of_the_largest_moments_within_atomic_spheres_μB": {"Pa": 0.82}}, "structure": {"cell": {"a": 5.259, "c": 9.381}, "sites": [["K", "2d", "1/3", "2/3", 0.3551], ["Pa", "1a", 0, 0, 0], ["P", "2d", "1/3", "2/3", 0.7947], ["O", "2d", "1/3", "2/3", 0.6338], ["O", "6g", 0.0738, 0.3767, 0.8535]], "relaxed_in": "r²SCAN", "starting_structure": "a guess, made by putting other elements into another crystal's structure, and relaxing or resizing it with learned potentials"}, "ground_state": {"method": "r²SCAN", "program": "dft", "energy_above_hull_meV_per_atom": 0, "band_gap_eV": 1.58, "band_gap_with_spin_orbit_eV": 1.33, "magnetic_order": "ferromagnetic", "kind_of_order_is_decided_in_this_method": false}, "notes_on_the_results": {"notes": ["Both edges belong to the majority spin.", "HSE06 with spin–orbit coupling isn't set up here for magnets. The change that the coupling makes in r²SCAN would leave a gap of 3.10 eV, but what it does to this partly filled shell there needn't hold in HSE06.", "The remaining notes are on the crystal's structure and ground state.", "The ground state's moments on protactinium are the spins alone, without the orbital moments that spin–orbit coupling brings. The real moments on protactinium, and their order, may be quite different, or they may vanish.", "The magnetic order is undecided, since the lowest states are too close to rank with confidence."]}, "run_times": {"this_property": ["HSE06 single point with band energies, 2 runs (13 atoms, 36 k-points, bands at 2 k-points, spin-polarised): 87 s to 1.7 min each on 16 vCPUs (AMD EPYC).", "PBEsol+U single point, 2 runs (13 atoms, 12 k-points, spin-polarised): 6 to 9 s each on 4 vCPUs (AMD EPYC).", "PBEsol+U search for the lowest filling of the orbitals (13 atoms, 12 k-points, spin-polarised, light settings): 12 s on 4 vCPUs (AMD EPYC).", "Together these used 52 vCPU-minutes."]}}